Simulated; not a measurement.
{"formula": "Mg5Ag", "space_group": "Cm", "property": "Bader charges", "method": {"name": "r²SCAN, with Bader's analysis of the density", "program": "our DFT code", "known_error": "In our tests on over 100 crystals, our DFT code's and VASP's mean charges of an element differed by 0.01 e in the median, and by about 0.3 e at most, in perchlorates, where our DFT code's match a calculation with all the electrons."}, "notes": ["A Bader charge is not an oxidation state: in a salt it's usually smaller, and in an alloy it also counts how the atoms share the space.", "Our own script averages the atoms' charges, and gives any maximum of the density on a bond between two like atoms of a non-metal or metalloid to those atoms.", "Electrons between the atoms, as in an electride, count as an atom's unless the density has a maximum there."], "caution": "Some of these results are doubtful; see the notes after them.", "structure": {"cell": {"a": 11.268, "b": 3.171, "c": 7.277, "beta": 105.5}, "sites": [["Mg", "2a", 0, 0, 0], ["Mg", "2a", 0.0323, 0, 0.6063], ["Mg", "2a", 0.3107, 0, 0.6881], ["Mg", "2a", 0.3609, 0, 0.2439], ["Mg", "2a", 0.6531, 0, 0.3377], ["Ag", "2a", 0.703, 0, 0.9384]], "relaxed_in": "r²SCAN", "starting_structure": "a calculated one from the Alexandria database"}, "values": {"mean_charges_e": {"Mg": null, "Ag": -3.25}, "mean_basin_volumes_Å3": {"Mg": 12.2, "Ag": 47.9}, "electrons_outside_the_atoms_per_formula_unit": null}, "ground_state": {"method": "r²SCAN", "program": "our DFT code", "energy_above_hull_meV_per_atom": 39, "magnetic_order": "none"}, "notes_on_the_results": {"notes": ["The density has maxima away from the nuclei, whose 1.67 electrons per formula unit belong to no atom.", "Some are so faint that a small change of the density could remove them. Mg has +0.98 e with them and about +0.65 without, so its charge is not settled.", "The basins leave out 13% of the cell, where the density is under 0.001 electrons per bohr³ or belongs to no atom.", "The remaining notes are on the crystal's structure and ground state.", "Another structure of this formula, one from the Materials Project in space group P-62m, lies 8 meV per atom below the crystal."]}, "run_times": {"this_property": ["Our DFT code, r²SCAN single point with Bader charges (6 atoms, 768 k-points): 73 s on 4 vCPUs (Intel Xeon)."]}}